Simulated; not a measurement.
{"formula": "CaBiPuO6", "space_group": "P-31c", "property": "magnetic ground state among collinear orders", "method": {"name": "r²SCAN", "program": "dft", "known_error": "On compounds of Ce, Yb and the actinides in our tests, it told rightly whether a magnet has a net moment or is an antiferromagnet in 29 of 41, and gave moments to 30 of 43 that have no magnetic order."}, "notes": ["The moments are spins alone, and a site's is that within a sphere whose radius is about 0.4 of its atom's shortest bond.", "The values with spin–orbit coupling rest on a further run, with no atom moved and the spins started along c. All the others leave it out. A small change in an actinide's spin doesn't show that the coupling matters little.", "A partly filled 5f shell has several states in r²SCAN, and a calculation can end in one that is up to 0.1 eV per atom above the lowest, with another gap and another ranking of the magnetic orders.", "The moments on plutonium are the spins alone, without the orbital moment, which opposes the spin and is usually as large or larger. The real moments on plutonium, and their order, may be quite different, or they may vanish.", "r²SCAN puts the filled 5f levels of plutonium too high and the empty ones too low, so the real gap may be much wider than r²SCAN's, as it was by 1.5 to 2 eV in our tests of three dioxides.", "With spin–orbit coupling a gap in r²SCAN is usually too narrow, so it needn't be nearer the real one than the gap without."], "caution": "Some of these results are doubtful; see the notes after them.", "values": {"magnetic_order": "ferromagnetic", "kind_of_order_is_decided_in_this_method": false, "net_moment_μB_per_formula_unit": 1.0, "magnetisation_T": 0.085, "site_moments_μB": {"Pu": 1.18, "O": -0.07}, "with_spin_orbit": {"sizes_of_spin_moments_μB": {"Pu": 1.08}, "net_spin_moment_μB_per_formula_unit": 0.95}, "without_it_on_the_same_k_points": {"sizes_of_spin_moments_μB": {"Pu": 1.18}, "net_spin_moment_μB_per_formula_unit": 1.0}, "list_of_orders": [{"order": "spins opposed in 1/3 of the Pu–Pu pairs at 5.76 Å and 2/3 at 5.81 Å", "energy_meV_per_magnetic_atom": -0.1}, {"order": "spins opposed in half of the Pu–Pu pairs at 5.76 Å and 2/3 at 5.81 Å", "energy_meV_per_magnetic_atom": 0.0}, {"order": "parallel spins", "energy_meV_per_magnetic_atom": 0}, {"order": "spins opposed in half of the Pu–Pu pairs at 5.76 Å and none at 5.81 Å", "energy_meV_per_magnetic_atom": 0.1}, {"order": "spins opposed in all of the Pu–Pu pairs at 5.76 Å and none at 5.81 Å", "energy_meV_per_magnetic_atom": 0.1}]}, "structure": {"cell": {"a": 5.812, "c": 9.355}, "sites": [["Ca", "2b", 0, 0, 0], ["Bi", "2c", "1/3", "2/3", 0.25], ["Pu", "2d", "2/3", "1/3", 0.25], ["O", "12i", 0.0427, 0.376, 0.6338]], "relaxed_in": "r²SCAN", "starting_structure": "a calculated one from the Alexandria database"}, "ground_state": {"method": "r²SCAN", "program": "dft", "energy_above_hull_meV_per_atom": 83}, "notes_on_the_results": {"notes": ["By their coarse meshes of k-points, the list's energies can be several meV off.", "The lowest orders that were compared lie within 1 meV per magnetic atom of each other, so in this method the crystal would order only below about 10 K, if at all, unless other pairs of spins couple more strongly.", "The magnetic order is undecided, since the lowest states are too close to rank with confidence. One of them has opposed spins and no net moment, and the values are for another.", "No state is clearly lower than this one, of those found from seven collinear starts. The list's distances and energies, per Pu, are from rougher runs with fewer k-points, on the structure relaxed from parallel spins. With the full k-points, and relaxed only where that promised a gain, the best other state lies 0.1 meV per Pu lower. That is so slight that parallel spins are shown by convention. The list leaves out further states, from +0.1 up."]}}